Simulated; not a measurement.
{"formula": "Cu7Ge", "space_group": "Fm-3m", "property": "surface energy and work function", "of": {"face": "(1 1 0)", "termination": "half a plane of Cu, with Cu3Ge at 1.28 Å beneath it as cut"}, "method": {"name": "r²SCAN on a slab", "program": "dft", "known_error": "In our r²SCAN tests, work functions were 0.2 eV too low on average and up to 0.7 (37 faces of 16 crystals), and five elements' mean surface energies within 21% of measurement; compounds' are untested."}, "notes": ["The surface stress is rough: in our test on one face of a metal, it went from 0.8 to 1.9 N/m with the mesh and the thickness.", "The cut leaves half of one plane on each side, and a face that ends in a whole plane can have very different values.", "The cut breaks 48.5 Cu–Cu (2.56 Å) and 16.2 Cu–Ge (2.56 Å) bonds per nm², for the two new faces together.", "The slab is bare and stoichiometric. A learned potential (PET-OMat) chose its cut and starting positions, from which r²SCAN relaxed it. A reconstruction may have been missed, and no other thickness was tried."], "values": {"surface_energy_J_per_m2": 1.56, "work_function_eV": 4.43, "tensile_surface_stress_averaged_over_directions_N_per_m": 1.8, "outer_atoms_move_out_from_slab_middle_A": {"Cu": -0.24}}, "structure": {"cell": {"a": 7.241}, "sites": [["Cu", "4a", 0, 0, 0], ["Cu", "24d", 0, 0.25, 0.25], ["Ge", "4b", 0.5, 0.5, 0.5]], "relaxed_in": "r²SCAN", "starting_structure": "a calculated one from the Alexandria database", "slab": {"atoms": 32, "thickness_A": 10.2, "surface_cell": {"a": 5.12, "b": 7.24, "gamma": 90.0}}}, "ground_state": {"method": "r²SCAN", "program": "dft", "energy_above_hull_meV_per_atom": 11, "magnetic_order": "none"}, "notes_on_the_results": {"notes": ["Another cut of this face gives 1.56 J/m², as the mean of its two sides."]}, "run_times": {"this_property": ["The learned potential PET-OMat, first guess at the structure, which DFT may not use (8 atoms): 10 s on 4 vCPUs (AMD EPYC).", "The learned potential PET-OMat, screening and relaxations of candidate slabs, 3 runs (at most 112 atoms): from 23 s (1 face) to 66 s (7 faces) on 16 vCPUs (AMD EPYC), summing to 1.9 min.", "r²SCAN relaxation in a fixed cell, 3 runs (cell with vacuum, 4 steps): from 40 s (24 atoms, 64 k-points) to 6.5 min (32 atoms, 40 k-points) on 4 vCPUs, summing to 7.9 min.", "r²SCAN single point, 6 runs: from 34 s (8 atoms, 1,936 k-points) to 4.1 min (32 atoms, 88 k-points, cell with vacuum) on 4 vCPUs, summing to 10 min.", "r²SCAN relaxation in a fixed cell (32 atoms, 40 k-points, cell with vacuum, 4 steps): 29 s on 16 vCPUs (AMD EPYC).", "r²SCAN single point (32 atoms, 88 k-points, cell with vacuum): 51 s on 16 vCPUs (AMD EPYC).", "Together these used 2.1 vCPU-hours.", "These runs were for 4 cuts of its faces together."]}}